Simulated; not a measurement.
{"series": "Grain boundaries in Os (hcp): symmetric tilt about [1-210]", "what_changes": "the tilt angle, which is 0° on (0001)", "about": "These values are gathered from the members' own records, and the series may have further members that aren't given here. A pair of members is compared in the methods that have both. The methods disagree on it if two put it in opposite orders, each by more than any stated margin, and it's otherwise too close to tell if one is within that margin. Signs are counted likewise. A percentage is null where the mean size is within the margin. Agreement between methods doesn't show that they're right.", "quantities": [{"quantity": "the boundary's energy, in J/m²", "methods_and_checks": ["DFT at 0 K in the DFT code, on the lowest form that a search with potentials found, but for any that was set aside. r²SCAN relaxed it, and PBEsol and RPBE are single points, scaled to their own bulk volumes. The parted faces keep the boundary's repeat, with no larger reconstruction, and may keep part of the boundary. This sort missed its lab check, of clean boundaries in metals. The median of three of our higher-energy boundaries stood for a polycrystal. The energies were measured hot, and ours are at 0 K. Works of separation are unchecked."], "members": [{"member": "34°, (10-16)[1-210] symmetric tilt boundary", "r²SCAN": 2.12, "PBEsol": 2.213, "RPBE": 1.943}, {"member": "40°, (10-15)[1-210] symmetric tilt boundary", "r²SCAN": 2.269, "PBEsol": 2.365, "RPBE": 2.086}, {"member": "49°, (10-14)[1-210] symmetric tilt boundary", "r²SCAN": 2.233, "PBEsol": 2.314, "RPBE": 2.05}, {"member": "63°, (10-13)[1-210] symmetric tilt boundary", "r²SCAN": 0.932, "PBEsol": 0.952, "RPBE": 0.852}, {"member": "72°, (20-25)[1-210] symmetric tilt boundary", "note": "Few or none of the search's random starts led straight to this form, so a lower one may well exist. The grains are distorted even in their middles (an atom's neighbours lie up to 0.18 Å from their places), so the two boundaries interact. ", "r²SCAN": 1.959, "PBEsol": 2.007, "RPBE": 1.789}, {"member": "85°, (10-12)[1-210] symmetric tilt boundary", "r²SCAN": 1.31, "PBEsol": 1.334, "RPBE": 1.193}, {"member": "101°, (20-23)[1-210] symmetric tilt boundary", "r²SCAN": 2.248, "PBEsol": 2.369, "RPBE": 2.082}, {"member": "108°, (30-34)[1-210] symmetric tilt boundary", "r²SCAN": 2.335, "PBEsol": 2.426, "RPBE": 2.15}, {"member": "123°, (10-11)[1-210] symmetric tilt boundary", "r²SCAN": 0.77, "PBEsol": 0.789, "RPBE": 0.704}, {"member": "140°, (30-32)[1-210] symmetric tilt boundary", "r²SCAN": 2.095, "PBEsol": 2.168, "RPBE": 1.925}, {"member": "149°, (20-21)[1-210] symmetric tilt boundary", "r²SCAN": 1.27, "PBEsol": 1.322, "RPBE": 1.173}, {"member": "159°, (30-31)[1-210] symmetric tilt boundary", "r²SCAN": 2.16, "PBEsol": 2.241, "RPBE": 1.988}], "agreement": {"margin": 0.02, "all methods": {"on_each_member's_sign": {"agree": 12, "disagree": 0}, "on_each_pair's_order": {"agree": 62, "disagree": 0, "too_close_to_tell": 4}}, "PBEsol against r²SCAN": {"on_each_member's_sign": {"agree": 12, "disagree": 0}, "on_each_pair's_order": {"agree": 63, "disagree": 0, "too_close_to_tell": 3}, "mean_difference": 0.0666, "mean_absolute_difference_as_percent_of_the_mean_size": 3.7, "mean_absolute_difference_in_changes_between_members_as_percent_of_their_mean_size": 6.3}, "RPBE against r²SCAN": {"on_each_member's_sign": {"agree": 12, "disagree": 0}, "on_each_pair's_order": {"agree": 62, "disagree": 0, "too_close_to_tell": 4}, "mean_difference": -0.147, "mean_absolute_difference_as_percent_of_the_mean_size": 8.1, "mean_absolute_difference_in_changes_between_members_as_percent_of_their_mean_size": 7.6}}}, {"quantity": "the work of separation, in J/m²", "methods_and_checks": ["DFT at 0 K in the DFT code, on the lowest form that a search with potentials found, but for any that was set aside. r²SCAN relaxed it, and PBEsol and RPBE are single points, scaled to their own bulk volumes. The parted faces keep the boundary's repeat, with no larger reconstruction, and may keep part of the boundary. This sort missed its lab check, of clean boundaries in metals. The median of three of our higher-energy boundaries stood for a polycrystal. The energies were measured hot, and ours are at 0 K. Works of separation are unchecked."], "members": [{"member": "34°, (10-16)[1-210] symmetric tilt boundary", "r²SCAN": 5.24, "PBEsol": 5.56, "RPBE": 4.46}, {"member": "40°, (10-15)[1-210] symmetric tilt boundary", "r²SCAN": 5.18, "PBEsol": 5.5, "RPBE": 4.4}, {"member": "49°, (10-14)[1-210] symmetric tilt boundary", "r²SCAN": 5.38, "PBEsol": 5.72, "RPBE": 4.58}, {"member": "63°, (10-13)[1-210] symmetric tilt boundary", "r²SCAN": 6.88, "PBEsol": 7.29, "RPBE": 5.97}, {"member": "72°, (20-25)[1-210] symmetric tilt boundary", "note": "Few or none of the search's random starts led straight to this form, so a lower one may well exist. The grains are distorted even in their middles (an atom's neighbours lie up to 0.18 Å from their places), so the two boundaries interact. ", "r²SCAN": 6.21, "PBEsol": 6.6, "RPBE": 5.35}, {"member": "85°, (10-12)[1-210] symmetric tilt boundary", "r²SCAN": 6.47, "PBEsol": 6.87, "RPBE": 5.59}, {"member": "101°, (20-23)[1-210] symmetric tilt boundary", "r²SCAN": 5.71, "PBEsol": 5.96, "RPBE": 4.86}, {"member": "108°, (30-34)[1-210] symmetric tilt boundary", "r²SCAN": 5.48, "PBEsol": 5.75, "RPBE": 4.66}, {"member": "123°, (10-11)[1-210] symmetric tilt boundary", "r²SCAN": 6.7, "PBEsol": 7.01, "RPBE": 5.8}, {"member": "140°, (30-32)[1-210] symmetric tilt boundary", "r²SCAN": 5.7, "PBEsol": 6.0, "RPBE": 4.87}, {"member": "149°, (20-21)[1-210] symmetric tilt boundary", "r²SCAN": 6.41, "PBEsol": 6.71, "RPBE": 5.51}, {"member": "159°, (30-31)[1-210] symmetric tilt boundary", "r²SCAN": 5.54, "PBEsol": 5.82, "RPBE": 4.72}], "agreement": {"margin": 0.04, "all methods": {"on_each_member's_sign": {"agree": 12, "disagree": 0}, "on_each_pair's_order": {"agree": 64, "disagree": 0, "too_close_to_tell": 2}}, "PBEsol against r²SCAN": {"on_each_member's_sign": {"agree": 12, "disagree": 0}, "on_each_pair's_order": {"agree": 64, "disagree": 0, "too_close_to_tell": 2}, "mean_difference": 0.324, "mean_absolute_difference_as_percent_of_the_mean_size": 5.5, "mean_absolute_difference_in_changes_between_members_as_percent_of_their_mean_size": 8.6}, "RPBE against r²SCAN": {"on_each_member's_sign": {"agree": 12, "disagree": 0}, "on_each_pair's_order": {"agree": 65, "disagree": 0, "too_close_to_tell": 1}, "mean_difference": -0.844, "mean_absolute_difference_as_percent_of_the_mean_size": 14.3, "mean_absolute_difference_in_changes_between_members_as_percent_of_their_mean_size": 7.9}}}, {"quantity": "the excess volume, in Å³/Å²", "methods_and_checks": ["DFT at 0 K in the DFT code, on the lowest form that a search with potentials found, but for any that was set aside. r²SCAN relaxed it, and PBEsol and RPBE are single points, scaled to their own bulk volumes. The parted faces keep the boundary's repeat, with no larger reconstruction, and may keep part of the boundary. This sort missed its lab check, of clean boundaries in metals. The median of three of our higher-energy boundaries stood for a polycrystal. The energies were measured hot, and ours are at 0 K. Works of separation are unchecked."], "members": [{"member": "34°, (10-16)[1-210] symmetric tilt boundary", "r²SCAN": 0.33}, {"member": "40°, (10-15)[1-210] symmetric tilt boundary", "r²SCAN": 0.29}, {"member": "49°, (10-14)[1-210] symmetric tilt boundary", "r²SCAN": 0.27}, {"member": "63°, (10-13)[1-210] symmetric tilt boundary", "r²SCAN": 0.12}, {"member": "72°, (20-25)[1-210] symmetric tilt boundary", "note": "Few or none of the search's random starts led straight to this form, so a lower one may well exist. The grains are distorted even in their middles (an atom's neighbours lie up to 0.18 Å from their places), so the two boundaries interact. ", "r²SCAN": 0.2}, {"member": "85°, (10-12)[1-210] symmetric tilt boundary", "r²SCAN": 0.09}, {"member": "101°, (20-23)[1-210] symmetric tilt boundary", "r²SCAN": 0.31}, {"member": "108°, (30-34)[1-210] symmetric tilt boundary", "r²SCAN": 0.27}, {"member": "123°, (10-11)[1-210] symmetric tilt boundary", "r²SCAN": 0.06}, {"member": "140°, (30-32)[1-210] symmetric tilt boundary", "r²SCAN": 0.22}, {"member": "149°, (20-21)[1-210] symmetric tilt boundary", "r²SCAN": 0.13}, {"member": "159°, (30-31)[1-210] symmetric tilt boundary", "r²SCAN": 0.2}]}]}